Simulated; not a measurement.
{"formula": "Y3GaAl3", "space_group": "Imm2", "property": "plasma frequency and Fermi velocity", "method": {"name": "r²SCAN", "program": "The DFT code and BoltzTraP2 26.3.1", "known_error": "In our tests on 28 metals, its plasma frequencies missed the measured ones by 13% in the median and were mostly too high, most of all in the magnets Fe and FeSn, at 1.7 and 2.6 times the measured."}, "notes": ["BoltzTraP2 interpolated the bands from 229 irreducible k-points. The sums over the Fermi surface are at 300 K, without spin–orbit coupling. The plasma frequency is Drude's, unscreened. All electrons are taken to have one mean free path λ, which isn't calculated. Correlations that make electrons heavier are left out.", "These are the figures of the magnetic order that is given, and can change much with that order.", "The remaining notes are on the crystal's structure and ground state.", "r²SCAN can give a metal moments that are too large, or that the real one lacks, and can choose the wrong order."], "caution": "The crystal's structure or ground state is in some doubt; see the notes after the results.", "values": {"plasma_frequency_eV": 3.75, "rms_fermi_velocity_1e5_m_per_s": 5.01, "resistivity_times_mean_free_path_1e-16_ohm_m2": 18.3, "lowest_plasma_frequency_eV": 2.43, "highest_plasma_frequency_eV": 4.94, "resistivity_times_mean_free_path_along_best_axis_1e-16_ohm_m2": 11.2, "resistivity_times_mean_free_path_along_worst_axis_1e-16_ohm_m2": 39.6, "spin_polarisation_of_current_percent": 23}, "structure": {"cell": {"a": 3.79, "b": 4.386, "c": 19.304}, "sites": [["Y", "2a", 0, 0, 0], ["Y", "2a", 0, 0, 0.3841], ["Y", "2b", 0, 0.5, 0.1902], ["Ga", "2b", 0, 0.5, 0.6255], ["Al", "2a", 0, 0, 0.5528], ["Al", "2a", 0, 0, 0.8302], ["Al", "2b", 0, 0.5, 0.7563]], "relaxed_in": "r²SCAN", "starting_structure": "a calculated one from the Alexandria database"}, "ground_state": {"method": "r²SCAN", "program": "dft", "energy_above_hull_meV_per_atom": 57, "magnetic_order": "ferromagnetic", "kind_of_order_is_decided_in_this_method": false}, "notes_on_the_results": {"notes": ["The plasma frequency is 4.94 eV along a, 3.45 along b and 2.43 along c, with a root mean square of 3.75.", "The resistivity times λ is 11.2 × 10⁻¹⁶ Ω m² along a, 20.4 along b and 39.6 along c, with a harmonic mean of 18.3.", "The mean plasma frequency is 2.93 eV for the majority spin and 2.33 eV for the minority spin, which add in squares. In these sums the two spins have 0.29 and 0.20 states per eV and atom, with root-mean-square velocities of 5.07 and 4.91 × 10⁵ m/s. With one relaxation time, the current's spin polarisation is 23%, in favour of the majority spin.", "The remaining notes are on the crystal's structure and ground state.", "The magnetic order is undecided, since the lowest states are too close to rank with confidence."]}, "run_times": {"this_property": ["r²SCAN single point with band energies, 3 runs (7 atoms, 560 k-points, spin-polarised): from 19 s (bands at 93 k-points) to 36 s (bands at 320 k-points) on 16 vCPUs (AMD EPYC), summing to 82 s.", "BoltzTraP2, band interpolation and Boltzmann transport, 2 runs (7 atoms): 5 s (11 bands, 93 irreducible k-points) and 5 s (12 bands, 229 irreducible k-points) on 4 vCPUs (AMD EPYC).", "Together these used 23 vCPU-minutes."]}}